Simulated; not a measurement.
{"formula": "LaYMg2", "space_group": "P4/mmm", "property": "optical response and colour of a metal", "method": {"name": "r²SCAN", "program": "dft", "known_error": "In our tests on 21 metals, its reflectance near 633 nm missed the measured one by 4 percentage points in the median, but by 19 to 28 in copper, TiN and AuAl₂, and in an earlier test by 38 in VN."}, "notes": ["The spectrum is that of independent particles, without local fields or spin–orbit coupling. The free electrons' damping isn't calculated, but taken as 0.1 eV. The transitions between bands are smeared by 0.1 eV, and their lifetimes, which would smooth peaks and dips, are left out.", "A reflectance is a flat surface's at normal incidence, and the colour is that of its mirror reflection in daylight. They and ε are means over polarisations. The film is free-standing and has that mean ε, and the sunlight is AM1.5G. The sphere is far smaller than the wavelength, and a value for a range is a mean over photon energy. The dip is the lowest clear local minimum from 390 to 750 nm, and its place is only rough.", "These are the figures of the magnetic order that is given, and can change much with that order. The plasma energy and colour can be far off if the moments are false. r²SCAN misplaces the f levels of La, so the transitions from or to them are unreliable.", "The lowest plasmon is taken as the first energy at which ε₁ rises through zero with an ε₂ under 2, or under 5 if that zero is sharp. The strongest peak of energy loss can lie far higher. Over 8 eV ε₁ often grazes zero, so the plasmon can be many eV wide, and another zero could have counted. Its energy hasn't been tested against measurement."], "caution": "The crystal's structure or ground state is in some doubt; see the notes after the results.", "structure": {"cell": {"a": 3.853, "c": 7.962}, "sites": [["La", "1a", 0, 0, 0], ["Y", "1b", 0, 0, 0.5], ["Mg", "2h", 0.5, 0.5, 0.2682]], "relaxed_in": "r²SCAN", "starting_structure": "a calculated one from the Alexandria database"}, "values": {"unscreened_plasma_energy_of_free_electrons_eV": 2.87, "polarisation_of_plasmon_and_onset": "none, as they are those of the mean ε", "lowest_plasmon_eV": 10.78, "interband_onset_eV": null, "reflectance_percent": {"450 nm": 57, "550 nm": 58, "633 nm": 60, "650 nm": 60}, "permittivity_at_633_nm": {"ε1": -6.4, "ε2": 19}, "dip_in_reflectance": {"wavelength_nm": 500, "reflectance_percent": 52}, "interband_ε2": {"0.5 eV": 46, "0.75 eV": 31, "1 eV": 34, "1.25 eV": 30, "1.5 eV": 24, "2 eV": 18, "3 eV": 10, "5 eV": 5.2}, "plasmonic_quality_−ε1/ε2_at_633_nm": 0.33, "colour_CIELAB": {"L*": 81, "a*": 4, "b*": 1, "C*": 4}, "sunlight_absorbed_by_an_opaque_piece_percent": 40, "daylight_through_a_10_nm_film_percent": 28, "width_of_hyperbolic_range_eV": 0.0, "absorption_of_a_small_sphere_in_water_um2_per_um3": {"400 to 700 nm": 19, "700 to 1350 nm": 5.2}, "mean_interband_ε2_from_800_to_2500_nm": 32}, "ground_state": {"method": "r²SCAN", "program": "dft", "energy_above_hull_meV_per_atom": 11, "magnetic_order": "ferrimagnetic", "kind_of_order_is_decided_in_this_method": false}, "notes_on_the_results": {"notes": ["The free electrons' plasma energy is 2.87 eV (2.9 across c and 2.8 along c). The mean ε₁ first rises through zero at 0.75 eV, but with an ε₂ of 33 that is too damped to count as a plasmon. The lowest zero that is sharp, or has little loss, is the plasmon at 10.78 eV.", "Up to 8 eV, the mean ε₂ of the transitions between bands has a local peak of 5.8 at 5.2 eV. It is already over 1 at 0.3 eV, the lowest energy that is looked at, so no onset is given. A clear window, in which it stays under 1 just above the plasmon, is looked for only where the plasmon lies under 5 eV.", "Between 0.5 and 5 eV, a small sphere of it in water absorbs with its most prominent peak at 4.19 eV, where its cross-section for each volume is 130 μm² per μm³ and ε is −2.3 + 2.8i for the polarisation that absorbs most. The sphere's plasmon needs ε₁ near −3.5 and a small ε₂.", "From 4.97 eV to 5.23 eV, ε₁ is negative for one polarisation and positive for another, and that is the widest of several such stretches. But to count as hyperbolic it has to be larger in size than ε₂ in both, and no such range is 0.05 eV wide. Within that stretch it comes nearest at 5.07 eV, where ε is −0.54 + 5.9i across c and 0.42 + 4.7i along c.", "The remaining notes are on the crystal's structure and ground state.", "Another structure of this formula, one from the Materials Project in space group Fm-3m, lies 8 meV per atom below the crystal.", "The magnetic order is undecided, since the lowest states are too close to rank with confidence. DFT often gives a metal weak moments that the real one lacks, so this one's may not be real."]}, "run_times": {"this_property": ["r²SCAN single point with independent-particle optics (4 atoms, 1,728 k-points, 73 bands, k·p interpolation between the k-points, spin-polarised): 3.2 min on 4 vCPUs (Intel Xeon)."]}}